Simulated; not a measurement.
{"series": "A film of a polar (Pca2₁) fluorite-type crystal (001), 6 cation planes thick, at the polar bulk's lattice, between Mo(110) electrodes", "what_changes": "the film", "about": "These values are gathered from the members' own records, and the series may have further members that aren't given here. A pair of members is compared in the methods that have both. The methods disagree on it if two put it in opposite orders, each by more than any stated margin, and it's otherwise too close to tell if one is within that margin. Signs are counted likewise. A percentage is null where the mean size is within the margin. Agreement between methods doesn't show that they're right.", "quantities": [{"quantity": "the upward polarisation in the film's middle, as a share of the bulk's at the same strain, after relaxing from the upward state", "methods_and_checks": ["Each is a shorted, periodic stack at 0 K, relaxed in r²SCAN+rVV10 in VASP from one domain, with interfaces that the learned potential PET-MAD proposed. The other methods are single points on that structure. The electrodes are strained onto the film, by amounts and in cells that can differ between members. An alloy is one ordered arrangement. A stack with an electrode of pure Fe, Co or Ni has collinear spin, and any other has no spin, even if it's magnetic. The barriers' changes on switching also miss our mark. Eight are a mean of 0.7 eV (130%) from measured ones, which is worse than guessing no change. SrRuO₃'s screening length on BaTiO₃ is 2.1 and 3.4 times two measured ones. An electrode twice as thick moved two stacks' changes by 0.05 eV (14 and 10%). Faces of nearly the same energy can have very different barriers, and the search can miss a lower one. Between HfO₂, Hf₀.₅Zr₀.₅O₂ and ZrO₂ on one electrode, beyond the usual shift between those films, 30% of the barriers differed by over 0.25 eV (14% of their mean), and the worst by 2.5 eV, which can reverse the change on switching. So such a difference may come from the face that was found, and not from the film or electrode."], "members": [{"member": "HfO₂", "note": "Its cell has 79 Å², with an electrode strained by up to 2%. It has doubts on its thinness.", "r²SCAN+rVV10": 1.06}, {"member": "Hf₀.₅Zr₀.₅O₂", "note": "Its cell has 79 Å², with an electrode strained by up to 3%. The film is reconstructed at the face that the polarisation points towards, which can move a barrier by several tenths of an eV. It has doubts on its thinness.", "r²SCAN+rVV10": 0.96}, {"member": "ZrO₂", "note": "Its cell has 80 Å², with an electrode strained by up to 3%. The film is reconstructed at the face that the polarisation points towards, which can move a barrier by several tenths of an eV. It has doubts on its thinness.", "r²SCAN+rVV10": 0.97}]}]}